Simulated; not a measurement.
{"formula": "Zr2MoZn", "space_group": "P4/mmm", "property": "plasma frequency and Fermi velocity", "method": {"name": "r²SCAN", "program": "The DFT code and BoltzTraP2 26.3.1", "known_error": "In our tests on 28 metals, its plasma frequencies missed the measured ones by 13% in the median and were mostly too high, most of all in the magnets Fe and FeSn, at 1.7 and 2.6 times the measured."}, "notes": ["BoltzTraP2 interpolated the bands from 605 irreducible k-points. The sums over the Fermi surface are at 300 K, without spin–orbit coupling. The plasma frequency is Drude's, unscreened. All electrons are taken to have one mean free path λ, which isn't calculated. Correlations that make electrons heavier are left out."], "structure": {"cell": {"a": 3.41, "c": 6.412}, "sites": [["Zr", "2g", 0, 0, 0.2413], ["Mo", "1c", 0.5, 0.5, 0], ["Zn", "1d", 0.5, 0.5, 0.5]], "relaxed_in": "r²SCAN", "starting_structure": "a calculated one from the Alexandria database"}, "values": {"plasma_frequency_eV": 4.86, "rms_fermi_velocity_1e5_m_per_s": 4.25, "resistivity_times_mean_free_path_1e-16_ohm_m2": 9.59, "lowest_plasma_frequency_eV": 4.19, "highest_plasma_frequency_eV": 5.16, "resistivity_times_mean_free_path_along_best_axis_1e-16_ohm_m2": 8.58, "resistivity_times_mean_free_path_along_worst_axis_1e-16_ohm_m2": 12.5}, "ground_state": {"method": "r²SCAN", "program": "dft", "energy_above_hull_meV_per_atom": 25, "magnetic_order": "none"}, "notes_on_the_results": {"notes": ["The plasma frequency is 5.16 eV in the ab plane and 4.19 along c, with a root mean square of 4.86. On their own k-mesh, these sums have 0.93 states per eV and atom at the Fermi level.", "The resistivity times λ is 8.58 × 10⁻¹⁶ Ω m² in the ab plane and 12.5 along c, with a harmonic mean of 9.59."]}, "run_times": {"this_property": ["r²SCAN single point with band energies, 5 runs (4 atoms, 576 k-points): from 7 s (bands at 256 k-points) to 15 s (bands at 605 k-points) on 4 vCPUs (AMD EPYC), summing to 53 s.", "BoltzTraP2, band interpolation and Boltzmann transport, 3 runs (4 atoms, 5 bands): from 4 s (105 irreducible k-points) to 7 s (605 irreducible k-points) on 4 vCPUs (AMD EPYC), summing to 16 s.", "Together these used 4.6 vCPU-minutes."]}}